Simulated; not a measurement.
{"formula": "Y5IrSe4", "space_group": "I4/mmm", "property": "relaxed structure and formation energy", "method": {"name": "r²SCAN", "program": "dft", "known_error": "On compounds other than oxides and halides in our tests, it missed measured formation enthalpies by 0.06 eV per atom and volumes by 1.6% on average. Its competing phases and elements may have used any of our builds. Put on one zero, their energies agreed within 0.13 meV per atom in nine of ten, but about one magnetic run in fifty ended in another state."}, "notes": ["A learned potential took the relaxation's first steps, and DFT finished it. No distortion of lower symmetry was looked for, except any that an order of spins or orbitals brings, so the crystal may be unstable against one.", "The values with spin–orbit coupling rest on a further run, with no atom moved. All the others leave it out.", "The hull is built from a list of measured and predicted phases of these elements, in the same method. Most of those were relaxed by a learned potential and then loosely by DFT, which in a few left the potential's cell as it was.", "In our tests the cohesive energies of 22 transition metals missed by 0.4 eV per atom on average, and a compound carries its elements' errors in proportion.", "The states at the Fermi level are averaged over about 0.1 eV.", "A label such as Y1 counts that element's sites, in the structure's order.", "The formation energy is relative to hcp Y (ferromagnetic in r²SCAN, unlike the real metal; the moments lower that metal by about 40 meV per Y atom), fcc Ir and trigonal Se.", "Our list of phases has no other structure of this formula, so none was compared."], "values": {"formation_energy_eV_per_atom": -1.783, "energy_above_hull_meV_per_atom": 67, "cohesive_energy_eV_per_atom": 5.57, "band_gap_eV": 0.0, "states_at_fermi_level_per_eV_per_atom": 0.45, "unenhanced_sommerfeld_coefficient_mJ_per_K2_per_mol_of_atoms": 1.05, "density_g_per_cm3": 6.58, "volume_Å3_per_atom": 24.06, "magnetic_order": "none", "formation_energy_with_spin_orbit_eV_per_atom": -1.775, "band_gap_with_spin_orbit_eV": 0.0, "states_at_fermi_level_with_spin_orbit_per_eV_per_atom": 0.5, "dimensions_of_bonding": 3, "is_polar": false, "nearest_neighbours_Å": {"Y–Ir": 2.66, "Y–Se": 2.89}, "neighbours": {"Y1": "4 Ir at 2.87 Å and 2 Se at 3.07 Å", "Y2": "6 Se (4 at 2.89, 1 at 2.90 and 1 at 2.96 Å) [YSe₆ octahedron, angles 83 to 97°]", "Y3": "1 Ir at 2.66 Å and 5 Se (4 at 2.90 and 1 at 3.01 Å)", "Ir": "6 Y (2 at 2.66 and 4 at 2.87 Å) [octahedron]", "Se1": "6 Y (4 at 2.90, 1 at 2.96 and 1 at 3.07 Å)", "Se2": "6 Y (4 at 2.89, 1 at 2.90 and 1 at 3.01 Å)"}, "shortest_distances_of_other_pairs_Å": {"Y–Y": 3.84}, "lowest_mixture_of_other_formulas": [{"formula": "Y6IrSe5", "space_group": "C2/m", "share_of_atoms": 0.96, "formation_energy_eV_per_atom": -1.891, "structure_is_from": "Alexandria"}, {"formula": "Y4Ir3", "space_group": "R-3m", "share_of_atoms": 0.028, "formation_energy_eV_per_atom": -0.859, "structure_is_from": "Alexandria"}, {"formula": "YIr2", "space_group": "Fd-3m", "share_of_atoms": 0.012, "formation_energy_eV_per_atom": -0.872, "structure_is_from": "the Materials Project"}], "energy_above_that_mixture_meV_per_atom": 67}, "structure": {"cell": {"a": 4.06, "c": 29.19}, "sites": [["Y", "2a", 0, 0, 0], ["Y", "4e", 0, 0, 0.2063], ["Y", "4e", 0, 0, 0.4089], ["Ir", "2b", 0, 0, 0.5], ["Se", "4e", 0, 0, 0.105], ["Se", "4e", 0, 0, 0.3057]], "relaxed_in": "r²SCAN", "before_relaxation": {"source": "a calculated one from the Alexandria database", "space_group": "I4/mmm", "cell": {"a": 4.072, "c": 29.34}, "sites": [["Y", "2a", 0, 0, 0], ["Y", "4e", 0, 0, 0.2064], ["Y", "4e", 0, 0, 0.4081], ["Ir", "2b", 0, 0, 0.5], ["Se", "4e", 0, 0, 0.1051], ["Se", "4e", 0, 0, 0.3056]]}}, "notes_on_the_results": {"notes": ["Through its 2 Se, Y1 shares corners with 10 Y (Y–Se–Y 82 to 180°). Through its 6 Se, Y2 shares edges with 12 Y, and corners with 6 Y (Y–Se–Y 166 to 180°). Through its 5 Se, Y3 shares edges with 8 Y, and corners with 9 Y (Y–Se–Y 82 to 180°). That count leaves out Ir.", "No lower state came from starting with parallel or opposed spins."]}, "run_times": {"relaxation_and_ground_state": ["The learned potential PET-MAD, first guess at the structure, which DFT may not use (10 atoms): 22 s on 4 vCPUs (AMD EPYC).", "r²SCAN single point, 8 runs (10 atoms): from 6 s (144 k-points, light settings) to 20 s (49 k-points, spin-polarised) on 4 vCPUs (AMD EPYC), summing to 1.8 min.", "r²SCAN single point, 4 runs (20 atoms, spin-polarised, light settings): from 12 s to 24 s (both of those: 72 k-points) on 16 vCPUs (AMD EPYC), summing to 69 s.", "r²SCAN relaxation (10 atoms, 243 k-points, 5 steps): 11 s on 16 vCPUs (AMD EPYC).", "r²SCAN single point with band energies (10 atoms, 200 k-points, bands at 106 k-points): 13 s on 16 vCPUs (AMD EPYC).", "r²SCAN single point with density of states (10 atoms, 81 k-points, 648-point k-mesh for the density of states): 19 s on 4 vCPUs (AMD EPYC).", "r²SCAN+SOC single point with density of states (10 atoms, 81 k-points, 648-point k-mesh for the density of states): 20 s on 16 vCPUs (AMD EPYC).", "Together these used 40 vCPU-minutes."]}}